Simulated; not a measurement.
{"formula": "Sr2CrMoO6", "space_group": "C2/m", "property": "electric field gradients and quadrupole couplings", "method": {"name": "r²SCAN+U (U = 1 eV on Cr and 2.7 eV on Mo)", "program": "dft", "known_error": "In our tests on 74 crystals, none a known magnet or with a U, 83 quadrupole couplings lay typically 10% from the measured ones, but small ones can be far off, and in four salts with nearly degenerate d orbitals Fe's Mössbauer splittings were mostly 1.6 to 3 times too large."}, "notes": ["The gradients are for atoms at rest. Vzz is the tensor's principal value of largest size. A coupling is the size of eQVzz/h, for the isotope's tabulated quadrupole moment Q (Stone, IAEA, INDC(NDS)-0833, 2021). A site's number counts its element's sites in the structure's order.", "The gradients are those of the magnetic state, whose order, uneven filling of the orbitals or slight distortion can give a site a gradient or an asymmetry that the structure's symmetry forbids. Where it makes a site's atoms differ, the largest is given. An NQR line leaves out the hyperfine field of that order, which would split it.", "The remaining notes are on the crystal's structure and ground state.", "The gap in r²SCAN+U may be too narrow, but a U on Mo or W can also open a gap in a crystal that is really a metal.", "r²SCAN+U can choose the wrong magnetic order, or give one to a crystal that really has none.", "With a U, an order of the d orbitals can distort a crystal far more than it really does."], "caution": "The crystal's structure or ground state is in some doubt; see the notes after the results.", "values": {"sites": {"Sr": {"Vzz_1e21_V_per_m2": 1.2, "asymmetry": 0.63, "isotope": "87Sr", "quadrupole_coupling_size_MHz": 8.82, "highest_NQR_line_MHz": 1.42}, "Cr": {"Vzz_1e21_V_per_m2": 1.25, "asymmetry": 0.09, "isotope": "53Cr", "quadrupole_coupling_size_MHz": 4.52, "highest_NQR_line_MHz": 2.26}, "Mo": {"Vzz_1e21_V_per_m2": 6.69, "asymmetry": 0.13, "isotope": "95Mo", "quadrupole_coupling_size_MHz": 3.56, "highest_NQR_line_MHz": 1.06}, "O1": {"Vzz_1e21_V_per_m2": 2.67, "asymmetry": 0.22, "Vzz_axis": "along its bonds to Cr and Mo", "isotope": "17O", "quadrupole_coupling_size_MHz": 1.65, "highest_NQR_line_MHz": 0.49}, "O2": {"Vzz_1e21_V_per_m2": 5.61, "asymmetry": 0.62, "Vzz_axis": "along its bonds to Cr and Mo", "isotope": "17O", "quadrupole_coupling_size_MHz": 3.47, "highest_NQR_line_MHz": 0.978}}}, "structure": {"cell": {"a": 9.513, "b": 5.594, "c": 5.609, "beta": 126.12}, "sites": [["Sr", "4i", 0.2502, 0, 0.7525], ["Cr", "2a", 0, 0, 0], ["Mo", "2d", 0, 0.5, 0.5], ["O", "4i", 0.2542, 0, 0.289], ["O", "8j", 0.0187, 0.2486, 0.7704]], "relaxed_in": "r²SCAN+U (U = 1 eV on Cr and 2.7 eV on Mo)", "starting_structure": "a calculated one from the Open Quantum Materials Database"}, "ground_state": {"method": "r²SCAN+U", "program": "dft", "energy_above_hull_meV_per_atom": 0, "magnetic_order": "antiferromagnetic"}, "notes_on_the_results": {"notes": ["By Löwdin's projections, O1's p orbital along the axis of Vzz holds 1.60 electrons, and the two across it 1.67 each on average; O2's p orbital along the axis of Vzz holds 1.57 electrons, and the two across it 1.71 each on average. These counts move charge from anions to cations, so they compare only between sites with like neighbours, and to about 0.03 electron. So small an imbalance says little about the gradient.", "The remaining notes are on the crystal's structure and ground state.", "The crystal's relaxation began in space group Fm-3m with 10 atoms in the primitive cell, and didn't keep that symmetry.", "The electrons with a U may settle in several states, and this is the lowest that a search found in this cell."]}, "run_times": {"this_property": ["r²SCAN+U single point with electric field gradients (20 atoms, 150 k-points, spin-polarised): 20 s on 16 vCPUs (AMD EPYC).", "r²SCAN+U single point (20 atoms, 150 k-points, spin-polarised): 24 s on 16 vCPUs (AMD EPYC).", "Together these used 12 vCPU-minutes."]}}